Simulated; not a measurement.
{"formula": "La2Y3Ge4", "space_group": "P2_1/c", "property": "Bader charges", "method": {"name": "r²SCAN, with Bader's analysis of the density", "program": "our DFT code", "known_error": "In our tests on over 100 crystals, our DFT code's and VASP's mean charges of an element differed by 0.01 e in the median, and by about 0.3 e at most, in perchlorates, where our DFT code's match a calculation with all the electrons."}, "notes": ["Sites are numbered by element in the order of the structure's list, and are given only where an element's atoms differ by 0.05 e or more.", "A Bader charge is not an oxidation state: in a salt it's usually smaller, and in an alloy it also counts how the atoms share the space.", "Our own script averages the atoms' charges, and gives any maximum of the density on a bond between two like atoms of a non-metal or metalloid to those atoms.", "Electrons between the atoms, as in an electride, count as an atom's unless the density has a maximum there."], "caution": "The crystal's structure or ground state is in some doubt; see the notes after the results.", "values": {"mean_charges_e": {"La": 1.42, "Y": 1.59, "Ge": -1.9}, "charges_of_unlike_sites_e": {"Ge1": -1.81, "Ge2": -1.99}, "mean_basin_volumes_Å3": {"La": 24.3, "Y": 17.1, "Ge": 33.3}}, "structure": {"cell": {"a": 8.118, "b": 7.934, "c": 7.82, "beta": 112.11}, "sites": [["La", "4e", 0.3032, 0.1811, 0.437], ["Y", "2a", 0, 0, 0], ["Y", "4e", 0.2628, 0.6603, 0.2704], ["Ge", "4e", 0.0033, 0.1273, 0.6266], ["Ge", "4e", 0.4078, 0.5405, 0.6695]], "relaxed_in": "r²SCAN", "starting_structure": "a calculated one from the Alexandria database"}, "ground_state": {"method": "r²SCAN", "program": "our DFT code", "energy_above_hull_meV_per_atom": 0, "magnetic_order": "ferromagnetic", "kind_of_order_is_decided_in_this_method": false}, "notes_on_the_results": {"notes": ["The remaining notes are on the crystal's structure and ground state.", "The magnetic order is undecided, since no order with opposed spins was tried. DFT often gives a metal weak moments that the real one lacks, so this one's may not be real."]}, "run_times": {"this_property": ["Our DFT code, r²SCAN single point with Bader charges (18 atoms, 192 k-points, spin-polarised): 2.2 min on 16 vCPUs (AMD EPYC)."]}}